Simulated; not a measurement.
{"formula": "TiMnAs2", "space_group": "P-3m1", "property": "magnetic moments under pressure", "method": {"name": "r²SCAN, from cells of slightly less and more volume with the shape and atoms relaxed, at 0 K", "program": "dft", "known_error": "In our tests of r²SCAN on three strongly magnetic metals, the net moment's fall with pressure was within 12% of the measured one in two of them, but three times too small in YFe₂, and in 29 crystals whose d ln m/d ln V was 1 or more, another meta-GGA found no magnetic order in half, and typically differed by a factor of two in the rest."}, "notes": ["The remaining notes are on the crystal's structure and ground state.", "r²SCAN can give a metal moments that are too large, or that the real one lacks, and can choose the wrong order."], "values": {"log_moment_slope_with_log_volume": 0.72, "hydrostatic_bulk_modulus_GPa": 89.2}, "structure": {"cell": {"a": 3.65, "c": 6.046}, "sites": [["Ti", "1a", 0, 0, 0], ["Mn", "1b", 0, 0, 0.5], ["As", "2d", "1/3", "2/3", 0.2536]], "relaxed_in": "r²SCAN", "starting_structure": "a calculated one, made by putting other elements into a structure from the Materials Project or the Crystallography Open Database and relaxing it with the learned potential PET-OMat"}, "ground_state": {"method": "r²SCAN", "program": "dft", "energy_above_hull_meV_per_atom": 0, "magnetic_order": "ferromagnetic"}, "notes_on_the_results": {"notes": ["With 2% less and more volume (steps of 0.02 in ln V), and the shape and atoms relaxed, in the same magnetic order, the pressure changes by +1.86 and −1.71 GPa, which is a bulk modulus of 89.2 GPa. Each 1% of volume changes a by 0.36% and c by 0.29%.", "The integral of the spin density's size, which is 1.18 μB per atom, changes by −1.44% when squeezed and by +1.43% when stretched, so d ln m/d ln V is 0.72. The net moment changes by −0.064 and +0.065 μB per formula unit."]}, "run_times": {"this_property": ["r²SCAN relaxation in a fixed cell, 5 runs (4 atoms, 3,564 k-points, spin-polarised): from 14 s (1 step) to 25 s (3 steps) on 16 vCPUs (AMD EPYC), summing to 1.7 min."]}}